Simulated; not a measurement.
{"film": "amorphous InGaZnO₄ (cooled at 270 K/ps)", "defect": "one added H", "method": "Plane-wave PAW DFT in VASP 6.6.1, with the potentials In_d, Ga_d_GW, Zn, O and H, at 450 eV, in a periodic amorphous cell of about 72 metal atoms, made self-consistent at the one k-point (¼, ¼, ¼). Each run begins with a rough one in PBEsol, which in a charged cell gives a BRMIX warning, as it starts from neutral atoms. Every run is a single point at a structure that r²SCAN relaxed in our DFT code, in a cell that a learned potential had quenched. A defect's structure is a minimum from a search about one site. It needn't be the lowest there, nor its charge the stable one. The cell has one defect for about 100 O, and a uniform background cancels any charge. Its O are matched to the perfect film's by the least movement, which also names any vacant site, and a distance from the defect is from the nearest of that site and its H. The O K edge is the absorption of X-rays by one O's 1s electron, in the dipole approximation, as the mean of three polarisations. The cell is made self-consistent, without spin, with a whole 1s electron or half of one taken from that O and from the cell, in the meta-GGA r²SCAN or LAK. With that density held, the empty levels are found at four special k-points. A line's energy is its level, plus the cost in total energy of the whole hole in the same functional, plus one constant for each method, which puts crystalline ZnO's highest peak at 537.6 eV, the median of seven published spectra, which span 1.1 eV. Lines are Gaussians, 1 eV wide at half height, and there are no vibrations or excitations of a second electron. Everything is for 528 to 548 eV. The edge is where the cross-section first reaches 0.25 Mb, the mean energy is weighted by it, and a peak is a maximum that stands out by 3% of the highest. An initial-state shift is the depth of r²SCAN's 1s level with no hole, less the mean in the perfect cell. For that, the levels of the half of the atoms that lie furthest from the defect are aligned with the perfect cell's. The O is the hydroxyl's, or at a vacancy the one within 4 Å whose level the vacancy changes most, up or down. It's compared with the O at the same site of the perfect film. A film's spectrum would be the mean over all its O. The initial-state shifts aren't corrected for the charged defect's periodic images or background. In, Ga and Zn count as bonded to O within 2.65, 2.35 and 2.5 Å, and to H within 2.45, 2.2 and 2.25, and H to O within 1.3.", "film's_making": "The film is modelled by 8 cubic, periodic and stoichiometric cells of 168 atoms, with no surface and no hydrogen of their own. A learned potential cooled each from a melt, at 270 K/ps from 1,900 to 700 K, at no pressure. r²SCAN relaxed the cells to zero pressure, though a cube keeps a shear stress of about 1 GPa, and aged them: it put a vacancy (neutral, and +2) or a proton at each O, or a hydride beside each metal atom, relaxed, undid that and relaxed again, and kept any form that was over 0.04 eV lower with no O–O or metal–metal bond. A wider search can still find lower ones. A sputtered or ALD film isn't made so, and its structure may differ.", "known_errors": "At three sites in r²SCAN with a whole hole, a 3×3×3 mesh in place of the four k-points changed the cross-section by 1% on average, and moved the edge and peaks by at most 0.1 eV, though a faint peak can come or go. No larger cell was tried, and no second code has repeated a spectrum.", "lab_check": "Six measured peaks of crystalline β-Ga₂O₃, In₂O₃ and Mg(OH)₂ were compared with our nearest ones. On the scale that we had fixed beforehand, from the highest peaks of ZnO and MgO, r²SCAN's with a whole hole were 1.0 eV off on average, or 30% of the peaks' spacing, which misses our bar of 15%. That matched different peaks of MgO, so after seeing the spectra we set the scale here on ZnO alone. On it the miss is 0.5 eV (15%) with a whole hole in either functional, which is no fresh test. Half a hole does as well on the oxides, but gives no separate first peak in the hydroxide. The heights weren't checked, and we found no measured spectrum of a film like these or of a defect.", "series": "O K edges: added H atoms in amorphous InGaZnO₄ (cooled at 270 K/ps)", "cell": {"name": "cell 2, site 133", "atoms_with_no_defect": "In24 Ga24 Zn24 O96", "side_Å": 13.05, "film's_density_g/cm³": 5.75}, "charge": "+1", "hydrogen_is": "a hydroxyl", "atoms_within_4_Å_of_the_defect_or_described_below,_by_their_numbers_in_this_cell,_xyz_in_Å": "H 168: 0.00 0.00 0.00; O 143: 0.76 -0.46 -0.42; O 133: -1.36 1.02 0.10; Zn 57: 2.14 0.91 -0.15; In 15: 0.52 -0.13 -2.52; Ga 46: -2.44 -0.01 -0.97; Zn 56: -1.27 -2.06 1.09; O 166: 0.07 -1.53 2.21; O 98: 1.15 1.87 -1.81; O 127: -2.33 -1.80 -0.43; In 1: -0.51 2.79 -0.91; O 118: -1.62 -0.61 -2.56; Zn 51: -1.96 1.86 1.80; Zn 64: 1.53 -2.60 1.63; O 73: 2.12 2.48 1.10; O 94: 0.30 -2.74 -2.29; Zn 61: -0.78 -0.39 3.48; O 81: -0.52 1.61 3.20; O 152: 2.35 -2.80 -0.10; Ga 38: -1.52 -2.67 -2.02; O 101: 3.31 0.01 1.79; O 114: -1.14 3.56 1.03; O 147: 3.80 0.30 -1.00", "about_this_form": ["A wider search in r²SCAN has since found a lower form at this site and charge."], "O": "atom 143", "is": "a hydroxyl's O", "neighbours_(and_how_many_O_each_metal_has)": "Zn at 1.97 Å (5 O), In at 2.13 Å (6 O); H at 0.984 Å", "from_the_defect_Å": 0.98, "in_the_perfect_film": "Zn at 1.89 Å (4 O), Zn at 1.97 Å (5 O), In at 2.09 Å (6 O)", "moved_from_there_Å": 0.66, "initial-state_shift_in_r²SCAN_eV": -0.16, "of_which_the_change_from_the_perfect_film_eV": 0.29, "absorption_in_the_perfect_film": {"cross-section_in_Mb_at_every_0.5_eV_from_528_eV": {"r²SCAN, whole hole": "0.00 0.00 0.00 0.00 0.03 0.07 0.15 0.32 0.58 0.79 0.80 0.80 0.83 0.72 0.56 0.49 0.51 0.52 0.56 0.72 0.89 0.92 0.81 0.69 0.59 0.51 0.46 0.42 0.39 0.38 0.39 0.37 0.35 0.38 0.39 0.38 0.36 0.35 0.36 0.38 0.41", "r²SCAN, half a hole": "0.00 0.00 0.00 0.02 0.05 0.11 0.20 0.39 0.63 0.77 0.81 0.87 0.91 0.82 0.65 0.59 0.59 0.57 0.65 0.80 0.96 1.02 0.96 0.86 0.77 0.71 0.63 0.54 0.49 0.49 0.47 0.44 0.46 0.48 0.46 0.43 0.39 0.38 0.41 0.44 0.46", "LAK, whole hole": "0.00 0.00 0.00 0.01 0.03 0.08 0.16 0.34 0.60 0.79 0.79 0.80 0.79 0.66 0.51 0.46 0.49 0.49 0.55 0.72 0.87 0.88 0.78 0.66 0.56 0.49 0.45 0.41 0.38 0.38 0.38 0.37 0.35 0.38 0.39 0.37 0.36 0.34 0.35 0.38 0.40"}, "peaks_in_eV_(and_Mb)": {"r²SCAN, whole hole": "533.9 (0.84), 538.3 (0.93), 544.8 (0.39)", "r²SCAN, half a hole": "533.9 (0.91), 538.4 (1.02), 544.4 (0.48)", "LAK, whole hole": "533.7 (0.81), 538.2 (0.89), 544.7 (0.39)"}, "edge_eV": {"r²SCAN, whole hole": 531.33, "r²SCAN, half a hole": 531.15, "LAK, whole hole": 531.28}, "mean_energy_eV": {"r²SCAN, whole hole": 538.5, "r²SCAN, half a hole": 538.62, "LAK, whole hole": 538.49}}, "absorption_with_the_defect": {"cross-section_in_Mb_at_every_0.5_eV_from_528_eV": {"r²SCAN, whole hole": "0.00 0.00 0.00 0.00 0.00 0.00 0.02 0.05 0.11 0.20 0.34 0.50 0.56 0.63 0.71 0.67 0.63 0.73 0.94 0.94 0.90 1.07 1.20 1.06 0.88 0.83 0.76 0.64 0.54 0.46 0.45 0.44 0.38 0.35 0.38 0.43 0.43 0.41 0.39 0.37 0.38", "r²SCAN, half a hole": "0.00 0.00 0.00 0.00 0.00 0.01 0.04 0.07 0.13 0.22 0.36 0.47 0.52 0.56 0.62 0.63 0.56 0.60 0.69 0.66 0.71 0.93 1.11 1.12 1.07 1.01 1.00 1.11 1.06 0.81 0.69 0.58 0.49 0.48 0.53 0.54 0.52 0.49 0.46 0.47 0.47", "LAK, whole hole": "0.00 0.00 0.00 0.00 0.00 0.00 0.01 0.04 0.09 0.18 0.31 0.47 0.57 0.64 0.71 0.67 0.64 0.73 0.95 0.94 0.84 1.00 1.16 1.06 0.86 0.82 0.76 0.64 0.54 0.46 0.43 0.44 0.40 0.36 0.37 0.42 0.43 0.41 0.39 0.37 0.37"}, "peaks_in_eV_(and_Mb)": {"r²SCAN, whole hole": "535.0 (0.71), 537.2 (0.97), 539.0 (1.20), 545.6 (0.44)", "r²SCAN, half a hole": "535.3 (0.64), 539.2 (1.13), 541.7 (1.13), 545.3 (0.54)", "LAK, whole hole": "535.0 (0.71), 537.2 (0.99), 539.0 (1.17), 545.7 (0.43)"}, "edge_eV": {"r²SCAN, whole hole": 532.7, "r²SCAN, half a hole": 532.63, "LAK, whole hole": 532.79}, "mean_energy_eV": {"r²SCAN, whole hole": 539.48, "r²SCAN, half a hole": 540.1, "LAK, whole hole": 539.5}}, "change_from_the_perfect_film_eV": {"edge": {"r²SCAN, whole hole": 1.37, "r²SCAN, half a hole": 1.48, "LAK, whole hole": 1.51}, "mean energy": {"r²SCAN, whole hole": 0.98, "r²SCAN, half a hole": 1.48, "LAK, whole hole": 1.01}}, "run_times": ["r²SCAN ground state, with core levels and field gradients, in VASP, 2 runs (168 to 169 atoms): 483 to 799 s each on 16 vCPUs (AMD EPYC, Intel Xeon).", "r²SCAN single point with a core hole, and its absorption at that density, in VASP, 2 runs (168 to 169 atoms): 2,222 to 2,814 s each on 16 vCPUs (AMD EPYC).", "r²SCAN single point with half a core hole, and its absorption at that density, in VASP, 2 runs (168 to 169 atoms): 1,340 to 2,103 s each on 16 vCPUs (AMD EPYC).", "LAK single point with a core hole, and its absorption at that density, in VASP, 2 runs (168 to 169 atoms): 2,019 to 3,711 s each on 16 vCPUs (Intel Xeon).", "LAK ground state, with core levels and field gradients, in VASP, 2 runs (168 to 169 atoms): 852 to 978 s each on 16 vCPUs (AMD EPYC, Intel Xeon)."]}